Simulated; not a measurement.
{"material": "amorphous SiO₂/largely crystalline HfO₂ with an oxide layer of 75% Ti and 25% Tc", "family": "dipole layers between amorphous silica and largely crystalline hafnia", "design": {"dopant": "Tc", "codopant": "Ti", "share": 75}, "added_cations_1e14_per_cm2": {"Tc": 1.81, "Ti": 5.44}, "method": "Learned potentials made this structure. NEP89 quenched the two films, and PET-MAD relaxed them, and then, with every mass set to 25 u, melted the middle of the stack at 5000 K, held it at 3200 K for 4.5 ps, cooled it to 1400 K in 9 ps and then to 100 K, and relaxed it. r²SCAN at 500 eV (PAW, Γ point, dipole correction) then relaxed it for up to 12 steps, towards 0.12 eV/Å. Atoms tagged 0 stayed where the potentials put them, and those tagged 2 moved as one body. The undoped stacks' and crystalline oxides' values were calculated beforehand in the DFT code, with the same PAW files. A threshold shift is the vacuum step of a blank, which is the same stack with a layer of HfO₂, less this stack's. In trials with Tc alone, no chain of bonds joined the silica to the hafnia in 8 of 11 cells. The shift of such a cell is that of two separate faces with the oxide between them, and not of a bonded gate stack.", "check_against_measurements": "This method missed its check: for six elements, differences between mean shifts were 0.32 V off, where 0.25 was allowed and predicting no change gives 0.44. That supports a large change's direction, and not its size. The other quantities are unchecked. No measured shift was compared for Tc. Measured with Ti alone, in other stacks: about +0.25 V for 1 nm of its oxide (Maeng et al., Applied Physics Letters 96, 082905, 2010).", "limits": "There is no silicon channel, gate metal or fixed charge, and the layer was put at the interface by hand. The potentials have no explicit long-range electrostatics. PET-MAD's energies favour large dipoles more than r²SCAN's do, so it probably exaggerates differences between layers. The slab's free faces can set its gap. The melt's height is fixed by an assumed volume for each oxide, which the added thickness mostly repeats.", "note": "This is one small glass. Its step scatters from glass to glass by 0.6 to 1.2 V, depending on the layer, so only the mean of many is a prediction. A state's shares are as the DFT code divides it among the atoms, and another division would give other shares.", "zero_of_the_shifts": "The blank only adds HfO₂ to HfO₂, which should shift nothing, yet its vacuum step lies 0.26 ± 0.05 V from that of the stack with no layer, for an unknown cause. So the zero of these shifts is unsure by about that much, and those from the blank were mostly more negative than the measured ones.", "threshold_shift_of_all_cells_V": {"mean": -0.349, "standard_error": 0.079, "cells": 114, "mean_from_the_stack_with_no_layer": -0.101}, "left_out_of_the_mean_because": "the gap was under 0.2 eV", "r2SCAN": {"vacuum_step_hafnia_less_silica_eV": -1.91, "slab_gap_eV": 0.02, "highest_filled_state_shares": {"O": 0.95, "Si": 0.05, "Hf": 0.0, "Ti": 0.0, "Tc": 0.0}, "lowest_empty_state_shares": {"O": 0.45, "Si": 0.01, "Hf": 0.01, "Ti": 0.03, "Tc": 0.51}, "threshold_shift_V": 0.056, "largest_force_left_eV_per_angstrom": 0.073, "dopants": {"Tc": {"effective_coordination_number": 4.26, "oxygen_bond_angstrom": 1.771, "share_of_its_oxygens_on_Si": 0.11, "share_of_its_oxygens_on_Hf": 0.33}, "Ti": {"effective_coordination_number": 4.11, "oxygen_bond_angstrom": 1.862, "share_of_its_oxygens_on_Si": 0.27, "share_of_its_oxygens_on_Hf": 0.54}}, "Si_O_Si_bridges": 44, "oxygens_on_one_Si": 8, "O_O_bonds": 0}, "structure_from_the_learned_potentials": {"cell_angstrom": [10.5, 10.5, 30.0], "elements": "O O O O O O O O O O Si O O Si O Si O Si Si Si O O Si O Si Si O O O O O O O O O Si Si Si Si O O O O Si Si Si Si O O O O O O Si O Si Si Si O Si Si O O O Si O O O O O O O Hf O O Hf O O O Hf Hf O Hf O Hf Hf Hf Hf O Hf O O Hf O O O Hf Hf Hf O O O O O O O O O O O O Hf Hf O Hf Hf O O O Hf O O Hf O O O O O Hf O O O O O O Hf O O Hf O O O O Hf O O O O O O O Ti Tc O Ti O O O O O Ti O Ti O O O Tc O O Ti Ti", "tags": "000000101001100110010111001110000001011111110011010100101011101010111111111211222211112211212122112222211112221211221211111121212122122122112222111111111111111111111111111", "positions_angstrom": [[5.554, 1.892, 6.422], [6.562, 4.452, 5.914], [10.26, 9.547, 7.859], [0.335, 1.472, 8.978], [4.855, 10.169, 7.786], [3.696, 0.195, 5.446], [10.016, 1.887, 15.58], [0.95, 10.071, 5.532], [1.583, 9.06, 12.959], [6.982, 8.707, 7.887], [5.445, 3.518, 6.716], [3.444, 7.285, 14.166], [4.51, 0.979, 11.754], [2.313, 3.588, 6.35], [0.058, 5.784, 8.125], [3.332, 6.646, 8.578], [3.29, 6.042, 11.918], [0.138, 5.9, 6.51], [1.889, 1.726, 8.582], [4.315, 6.802, 12.91], [4.656, 7.613, 8.692], [3.085, 6.455, 7.039], [9.244, 6.634, 12.05], [8.012, 3.704, 9.74], [2.177, 0.62, 5.906], [10.296, 10.442, 9.188], [6.506, 3.504, 11.958], [1.885, 1.062, 12.108], [8.662, 2.011, 11.665], [8.821, 9.131, 5.829], [3.919, 3.954, 6.258], [5.776, 3.847, 8.306], [0.394, 7.495, 6.161], [2.238, 0.575, 7.514], [6.264, 9.827, 5.646], [5.814, 0.418, 10.992], [7.304, 8.705, 6.274], [3.125, 1.792, 11.345], [0.659, 6.184, 9.593], [10.329, 6.421, 13.223], [8.863, 10.456, 9.994], [6.338, 5.576, 10.386], [1.932, 7.188, 9.35], [2.879, 4.885, 10.84], [7.601, 5.665, 6.356], [6.919, 4.729, 9.11], [8.712, 0.408, 11.548], [5.208, 8.137, 12.474], [7.612, 5.646, 7.978], [3.663, 5.277, 9.48], [9.173, 5.46, 5.91], [9.922, 10.423, 12.473], [2.057, 3.175, 7.897], [10.387, 9.056, 6.317], [0.823, 9.845, 10.368], [5.102, 0.3, 6.302], [6.617, 5.125, 11.941], [5.566, 8.991, 8.652], [1.284, 4.932, 10.477], [0.988, 10.182, 11.967], [7.455, 2.739, 10.891], [7.103, 7.134, 5.819], [5.606, 5.758, 13.031], [1.957, 2.213, 5.483], [10.46, 5.928, 14.771], [1.336, 4.87, 6.0], [5.667, 9.574, 10.155], [8.187, 5.411, 12.21], [3.212, 3.412, 11.521], [9.963, 6.757, 10.592], [2.942, 1.539, 9.772], [6.527, 1.602, 10.185], [5.01, 2.563, 18.943], [3.152, 9.415, 18.623], [8.499, 4.649, 18.032], [1.435, 7.221, 23.022], [2.947, 6.876, 18.673], [0.545, 4.341, 14.661], [8.434, 5.856, 24.498], [10.185, 4.556, 24.127], [4.937, 1.972, 23.025], [4.937, 5.853, 24.494], [10.144, 5.826, 20.369], [1.441, 9.739, 20.693], [3.433, 0.325, 17.037], [8.733, 8.635, 18.616], [6.683, 9.805, 24.124], [6.688, 4.56, 24.125], [8.409, 6.992, 20.715], [6.707, 0.095, 20.451], [6.683, 8.332, 22.732], [5.394, 0.186, 16.86], [1.434, 1.97, 23.026], [0.074, 9.786, 18.568], [1.434, 8.661, 24.547], [8.433, 0.603, 24.501], [4.96, 7.88, 19.02], [10.173, 0.519, 20.435], [10.183, 9.807, 24.125], [3.186, 3.082, 22.74], [10.185, 3.082, 22.739], [8.432, 8.662, 24.544], [4.938, 3.412, 24.551], [10.008, 2.009, 18.91], [1.227, 7.075, 20.89], [5.169, 6.897, 20.83], [3.437, 3.983, 19.075], [4.931, 0.603, 24.497], [10.185, 8.332, 22.735], [3.185, 8.334, 22.735], [5.175, 8.09, 16.981], [8.434, 7.22, 23.02], [1.464, 2.634, 18.905], [2.281, 2.235, 14.747], [4.934, 7.221, 23.02], [3.186, 4.556, 24.127], [1.382, 1.84, 20.796], [1.436, 5.852, 24.495], [6.681, 9.098, 18.86], [6.784, 5.702, 20.428], [8.605, 9.717, 20.394], [6.26, 3.265, 17.345], [1.457, 8.265, 19.295], [0.324, 9.523, 15.658], [8.436, 3.413, 24.551], [8.442, 1.686, 20.93], [10.182, 5.804, 22.539], [6.769, 1.429, 18.992], [8.435, 1.97, 23.026], [4.912, 1.579, 20.843], [1.434, 3.41, 24.554], [3.177, 0.554, 22.54], [8.677, 4.411, 20.62], [3.185, 5.805, 22.54], [10.18, 0.554, 22.541], [3.29, 0.143, 20.534], [4.934, 8.661, 24.548], [6.682, 0.555, 22.54], [8.148, 3.037, 19.267], [4.915, 9.502, 20.534], [1.432, 0.602, 24.499], [6.686, 5.805, 22.537], [6.688, 3.083, 22.737], [3.183, 9.808, 24.125], [4.051, 2.436, 16.945], [3.724, 4.992, 16.568], [8.472, 10.115, 17.165], [1.414, 1.336, 17.124], [7.119, 10.448, 12.063], [5.031, 3.218, 14.591], [1.06, 6.907, 15.431], [6.81, 8.729, 13.065], [5.071, 3.877, 16.115], [0.999, 4.636, 19.327], [6.472, 9.218, 16.666], [6.26, 5.245, 15.876], [6.791, 9.044, 14.766], [3.202, 1.398, 18.961], [10.261, 7.21, 18.78], [9.059, 5.757, 15.536], [1.994, 8.385, 14.644], [8.288, 7.932, 12.375], [10.214, 0.147, 16.741], [6.263, 3.83, 19.903], [6.297, 6.338, 18.601], [7.936, 7.632, 17.053], [0.991, 2.84, 15.604], [2.906, 9.62, 15.589], [1.401, 3.874, 17.066], [2.564, 5.187, 18.124], [7.757, 5.826, 16.873]]}, "structure_after_r2SCAN": {"cell_angstrom": [10.5, 10.5, 30.0], "elements": "O O O O O O O O O O Si O O Si O Si O Si Si Si O O Si O Si Si O O O O O O O O O Si Si Si Si O O O O Si Si Si Si O O O O O O Si O Si Si Si O Si Si O O O Si O O O O O O O Hf O O Hf O O O Hf Hf O Hf O Hf Hf Hf Hf O Hf O O Hf O O O Hf Hf Hf O O O O O O O O O O O O Hf Hf O Hf Hf O O O Hf O O Hf O O O O O Hf O O O O O O Hf O O Hf O O O O Hf O O O O O O O Ti Tc O Ti O O O O O Ti O Ti O O O Tc O O Ti Ti", "tags": "000000101001100110010111001110000001011111110011010100101011101010111111111211222211112211212122112222211112221211221211111121212122122122112222111111111111111111111111111", "positions_angstrom": [[5.554, 1.892, 6.422], [6.562, 4.452, 5.914], [10.26, 9.547, 7.859], [0.335, 1.472, 8.978], [4.855, 10.169, 7.786], [3.696, 0.195, 5.446], [10.397, 1.921, 15.524], [0.95, 10.071, 5.532], [1.704, 9.039, 12.853], [6.982, 8.707, 7.887], [5.445, 3.518, 6.716], [3.524, 7.198, 14.084], [4.555, 0.987, 11.731], [2.313, 3.588, 6.35], [0.058, 5.784, 8.125], [3.343, 6.656, 8.527], [3.414, 6.044, 11.798], [0.138, 5.9, 6.51], [1.889, 1.726, 8.582], [4.407, 6.81, 12.81], [4.656, 7.613, 8.692], [3.104, 6.518, 6.979], [9.323, 6.614, 12.0], [8.037, 3.714, 9.716], [2.177, 0.62, 5.906], [10.296, 10.442, 9.188], [6.57, 3.511, 11.93], [1.918, 1.067, 12.067], [8.719, 2.017, 11.645], [8.821, 9.131, 5.829], [3.919, 3.954, 6.258], [5.776, 3.847, 8.306], [0.394, 7.495, 6.161], [2.238, 0.575, 7.514], [6.264, 9.827, 5.646], [5.86, 0.427, 10.973], [7.304, 8.705, 6.274], [3.167, 1.793, 11.311], [0.7, 6.174, 9.568], [10.413, 6.413, 13.171], [8.876, 10.45, 9.997], [6.361, 5.59, 10.375], [1.957, 7.183, 9.308], [2.939, 4.874, 10.764], [7.601, 5.665, 6.356], [6.919, 4.729, 9.11], [8.765, 0.414, 11.547], [5.252, 8.181, 12.432], [7.612, 5.646, 7.978], [3.668, 5.254, 9.37], [9.173, 5.46, 5.91], [9.984, 10.418, 12.459], [2.057, 3.175, 7.897], [10.387, 9.056, 6.317], [0.845, 9.832, 10.336], [5.102, 0.3, 6.302], [6.7, 5.127, 11.908], [5.566, 8.991, 8.652], [1.334, 4.931, 10.453], [1.043, 10.178, 11.921], [7.508, 2.735, 10.865], [7.103, 7.134, 5.819], [5.716, 5.814, 12.976], [1.957, 2.213, 5.483], [10.657, 5.874, 14.686], [1.336, 4.87, 6.0], [5.712, 9.576, 10.15], [8.272, 5.392, 12.171], [3.264, 3.413, 11.468], [10.019, 6.757, 10.549], [2.968, 1.526, 9.745], [6.578, 1.601, 10.161], [5.64, 2.586, 18.613], [3.665, 9.407, 18.409], [9.025, 4.853, 18.176], [2.016, 7.183, 22.768], [3.477, 6.864, 18.488], [0.886, 4.343, 14.492], [9.016, 5.818, 24.244], [10.766, 4.518, 23.872], [5.518, 1.934, 22.771], [5.518, 5.815, 24.24], [10.649, 5.774, 20.103], [1.985, 9.715, 20.462], [3.909, 0.24, 16.806], [9.254, 8.536, 18.419], [7.264, 9.767, 23.87], [7.269, 4.522, 23.871], [8.954, 6.987, 20.372], [7.234, 0.099, 20.188], [7.264, 8.294, 22.478], [5.876, 0.208, 16.693], [2.015, 1.932, 22.772], [0.584, 9.757, 18.34], [2.015, 8.623, 24.293], [9.014, 0.565, 24.247], [5.445, 7.864, 18.848], [10.735, 0.455, 20.191], [10.764, 9.769, 23.871], [3.767, 3.044, 22.486], [10.766, 3.044, 22.484], [9.013, 8.624, 24.29], [5.519, 3.374, 24.297], [10.568, 1.976, 18.683], [1.741, 7.025, 20.635], [5.741, 6.865, 20.605], [3.961, 3.957, 18.774], [5.512, 0.565, 24.242], [10.766, 8.294, 22.481], [3.766, 8.296, 22.48], [5.631, 8.093, 16.81], [9.015, 7.182, 22.765], [2.048, 2.596, 18.654], [2.625, 2.246, 14.465], [5.515, 7.183, 22.766], [3.767, 4.518, 23.873], [1.99, 1.776, 20.52], [2.017, 5.814, 24.241], [7.19, 9.058, 18.657], [7.349, 5.662, 20.183], [9.141, 9.7, 20.137], [6.744, 3.646, 17.138], [1.976, 8.237, 19.081], [0.675, 9.574, 15.432], [9.017, 3.375, 24.297], [9.002, 1.636, 20.696], [10.763, 5.766, 22.285], [7.377, 1.455, 18.702], [9.016, 1.932, 22.772], [5.501, 1.549, 20.553], [2.015, 3.372, 24.3], [3.758, 0.516, 22.286], [9.232, 4.35, 20.593], [3.766, 5.767, 22.286], [10.762, 0.516, 22.287], [3.834, 0.17, 20.27], [5.515, 8.623, 24.294], [7.263, 0.517, 22.286], [8.748, 3.029, 19.176], [5.438, 9.494, 20.311], [2.013, 0.564, 24.245], [7.268, 5.767, 22.283], [7.269, 3.045, 22.483], [3.764, 9.77, 23.871], [4.693, 2.51, 16.638], [4.026, 5.093, 16.277], [8.937, 10.039, 16.979], [1.963, 1.327, 16.873], [7.168, 10.466, 12.045], [5.265, 3.42, 14.285], [1.189, 6.92, 15.354], [6.91, 8.71, 12.948], [5.404, 4.056, 15.813], [1.536, 4.584, 19.13], [6.936, 9.212, 16.523], [6.586, 5.361, 15.543], [7.129, 9.028, 14.633], [3.807, 1.408, 18.653], [10.835, 7.177, 18.513], [9.329, 5.504, 15.499], [2.156, 8.38, 14.532], [8.373, 7.924, 12.254], [10.631, 0.174, 16.579], [6.831, 3.785, 19.721], [6.694, 6.263, 18.366], [8.381, 7.509, 16.904], [1.398, 2.854, 15.409], [3.245, 9.537, 15.438], [1.854, 3.86, 16.868], [3.019, 5.196, 17.957], [8.037, 5.713, 16.867]]}, "run_times": ["melt and quench of 2 cells with the learned potential PET-MAD, 64 runs (171 atoms): 2,274 to 5,690 s each on 4 vCPUs (AMD EPYC, Intel Xeon).", "r²SCAN relaxation, 128 runs (171 atoms): 137 to 883 s each on 16 vCPUs (AMD EPYC, Intel Xeon).", "HSE06 single point, 3 runs (171 atoms): 1,009 to 1,162 s each on 16 vCPUs (AMD EPYC)."]}